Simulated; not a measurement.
{"formula": "AgAu2", "space_group": "Immm", "property": "dilute substitutional solute", "of": {"solute": "Al"}, "method": {"name": "r²SCAN supercell, relaxed in a fixed cell and corrected for its strain", "program": "dft", "known_error": "In pure non-magnetic metals, plain r²SCAN missed 22 measured heats of solution by 0.13 eV on average and up to 0.5, 32 changes of volume by 0.6 Å³ and up to 3.8, with transition metals' the worst, and 18 bindings with a vacancy by 0.07 eV and up to 0.2, and all three heats at saturation were 0.3 to 0.7 eV too high; no compound was checked."}, "notes": ["One atom of Al took the place of one of Ag or Au in a supercell of 48 atoms that repeats every 10.1 Å, and the atoms were relaxed in the fixed cell. Each of two unlike sites was calculated.", "The values leave out spin–orbit coupling."], "values": {"replaces": "Ag", "heat_of_solution_from_its_element_eV": -0.59, "chemical_potential_of_the_replaced_atom_for_that_heat_from_its_element_eV": -0.12, "heat_of_solution_at_saturation_eV": 0.31, "change_of_volume_Å3_per_solute_atom": -2.7}, "structure": {"cell": {"a": 2.885, "b": 4.16, "c": 8.716}, "sites": [["Ag", "2a", 0, 0, 0], ["Au", "4i", 0, 0, 0.3339]], "relaxed_in": "r²SCAN", "starting_structure": "a calculated one from the Alexandria database"}, "ground_state": {"method": "r²SCAN", "program": "dft", "energy_above_hull_meV_per_atom": 4, "magnetic_order": "none"}, "notes_on_the_results": {"notes": ["Its heat of solution on Ag is −0.59 eV, counted from fcc Al (space group Fm-3m), so dissolving it gives off heat. That is for the growth of the host that favours the solute most, with a chemical potential, counted from the element at 0 K, of −0.12 eV for Ag, in equilibrium with solid AgAu₃ from the Materials Project and solid Ag₂Au₃ from OQMD. The heat would be −0.50 eV on Au, in the growth that favours each. At saturation the heat on Ag is 0.31 eV, with chemical potentials, counted from the elements at 0 K, of −0.90 eV for Al and −0.12 eV for Ag, in equilibrium with solid AgAu₃ from the Materials Project, solid Ag₂Au₃ from OQMD and solid Au₄Al from the Materials Project. That heat depends on how stable solid Ag₂Au₃ really is, for which only a predicted structure was used. The higher the heat at saturation, the less dissolves.", "With the Al on Ag, relaxing moves the nearest atoms: 2 Ag by 0.01 Å outwards; 10 Au by 0.05 Å inwards on average. The Al stays on the site, and as nearest neighbours has 10 Au at 2.85 to 2.89 Å and 2 Ag at 2.90 Å. By the cell's stress and the host's bulk modulus, each atom of Al would shrink the crystal by 2.7 Å³, or 15% of a mean atom's volume. This state has no moments, and no run started with one on the solute.", "On Au the Al would change the volume by −2.7 Å³, and has 7 Au at 2.78 to 2.81 Å and 5 Ag at 2.88 to 2.97 Å.", "No site between the atoms was calculated. Each cell was relaxed again after the Al had been pushed 0.3 Å off its place, so that no symmetry could hold it. That gained no more than 0.02 eV. A lower form may still have been missed. Zero-point motion and the entropy of vibrations are left out."]}, "run_times": {"this_property": ["Choice of a supercell: 4 s on 16 vCPUs (AMD EPYC).", "r²SCAN single point, 3 runs (3 atoms, 3,072 k-points): 46 s to 2.1 min each on 4 vCPUs, summing to 4.1 min.", "r²SCAN single point, 4 runs (48 atoms): from 45 s (3×3×3 k-mesh, spin-polarised) to 90 s (192 k-points) on 16 vCPUs, summing to 4.2 min.", "r²SCAN relaxation in a fixed cell, 6 runs (48 atoms, 3×3×3 k-mesh, 4 steps): 32 s to 2.5 min each on 16 vCPUs (Intel Xeon), summing to 8.2 min.", "Together these used 3.6 vCPU-hours.", "Its runs, timed or not, include those on the perfect crystal, but not any shared ones behind its elements' energies and its competing phases."]}}